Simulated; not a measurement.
{"formula": "Pd7ZnSb2As2", "space_group": "I4/mmm", "property": "Mössbauer parameters", "of": {"nucleus": "121Sb"}, "method": {"name": "r²SCAN", "program": "dft", "known_error": "In our tests its isomer shifts missed 16 measured ones by 0.5 mm/s on average, and its quadrupole couplings missed 83 measured ones of various elements, three of them Sb's, by 10% in the median."}, "notes": ["The parameters are for atoms at rest. Velocities are for the γ ray of 37.13 keV. The coupling is eQVzz, for the ground level's tabulated quadrupole moment Q of −543 mb (Stone, IAEA, INDC(NDS)-0833, 2021).", "The isomer shift is against InSb, from the density at the nucleus by a straight line that is fitted to the measured shifts of 16 sites. In our tests that line put InSb itself at +0.47 mm/s, and not at zero. How well it ranks similar crystals hasn't been tested.", "Spin–orbit coupling is left out, which can move the gradients at and beside Sb. In our tests it moved some heavy elements' by next to nothing, and Bi's in Bi₂Se₃ by over half."], "caution": "Some of these results are doubtful; see the notes after them.", "values": {"sites": {"Sb": {"isomer_shift_mm_per_s": -1.56, "quadrupole_coupling_mm_per_s": 3.01, "Vzz_1e21_V_per_m2": -6.86, "asymmetry": 0, "Vzz_axis": "along c (towards a neighbouring Pd)"}}}, "structure": {"cell": {"a": 3.874, "c": 30.053}, "sites": [["Pd", "2a", 0, 0, 0], ["Pd", "4e", 0, 0, 0.1976], ["Pd", "8g", 0, 0.5, 0.0661], ["Zn", "2b", 0, 0, 0.5], ["Sb", "4e", 0, 0, 0.2869], ["As", "4e", 0, 0, 0.1154]], "relaxed_in": "r²SCAN", "starting_structure": "a calculated one from the Alexandria database"}, "ground_state": {"method": "r²SCAN", "program": "dft", "energy_above_hull_meV_per_atom": 99, "magnetic_order": "none"}, "notes_on_the_results": {"notes": ["At Sb, a coarser mesh of k-points changes the quadrupole coupling by 0.39 mm/s.", "By Löwdin's projections, Sb's valence shell holds 1.75 s and 3.19 p electrons, of which the p orbital along the axis of Vzz holds 1.08 electrons, and the two across it 1.05 each on average. These counts move charge from anions to cations, so they compare only between sites with like neighbours, and to about 0.03 electron. In our tests an imbalance of under 0.2 electron followed the gradient poorly. In a few test crystals an s electron was worth about −19 mm/s of shift, and a p electron +1."]}, "run_times": {"this_property": ["r²SCAN single point with electric field gradients (12 atoms, 1,152 k-points): 26 s on 16 vCPUs (Intel Xeon).", "r²SCAN single point with electric field gradients (12 atoms, 400 k-points): 26 s on 4 vCPUs (Intel Xeon).", "r²SCAN single point (12 atoms, 400 k-points): 48 s on 4 vCPUs (Intel Xeon).", "Together these used 12 vCPU-minutes."]}}